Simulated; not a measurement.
{"series": "A free film of a compound in the phase monoclinic (P2₁/c) with (100) faces, 6 layers of cations thick, at its crystal's own lattice, with 1 × (HF taken up) on each face of the cell", "what_changes": "the compound", "about": "These values are gathered from the members' own records, and the series may have further members that aren't given here. A pair of members is compared in the methods that have both. The methods disagree on it if two put it in opposite orders, each by more than any stated margin, and it's otherwise too close to tell if one is within that margin. Signs are counted likewise. A percentage is null where the mean size is within the margin. Agreement between methods doesn't show that they're right.", "quantities": [{"quantity": "the mean surface energy of its two faces, against free HF at 0 K, in J/m²", "methods_and_checks": ["Single points, in VASP unless another code is named, on r²SCAN+rVV10 structures that the learned potential PET-MAD searched, at 0 K with static nuclei. One-shot HSE06 is HSE06's energy and levels on r²SCAN+rVV10's orbitals, without self-consistency. It hasn't been checked against measurements. A search with twice the effort, from another seed, found a lower form, by over 0.02 J/m², in 3 of 34 films with an ending or moved ions that keep their phase. The largest gain was 0.09 J/m², or 8% of their mean surface energy. The records give the forms so found, but a film with no such start may have missed as much."], "members": [{"member": "HfO2", "r²SCAN+rVV10": 0.7, "r²SCAN": 0.525, "PBEsol": 0.479, "LDA": 0.505, "one-shot HSE06": 0.491, "HSE06": 0.486}, {"member": "ZrO2", "r²SCAN+rVV10": 0.587, "r²SCAN": 0.427, "PBEsol": 0.39, "LDA": 0.418, "one-shot HSE06": 0.408, "HSE06": 0.404}, {"member": "Hf0.5Zr0.5O2", "r²SCAN+rVV10": 0.632, "r²SCAN": 0.464, "PBEsol": 0.423, "LDA": 0.449, "one-shot HSE06": 0.436, "HSE06": 0.43}], "agreement": {"margin": 0.02, "all methods": {"on_each_member's_sign": {"agree": 3, "disagree": 0}, "on_each_pair's_order": {"agree": 3, "disagree": 0}}, "r²SCAN against r²SCAN+rVV10": {"on_each_member's_sign": {"agree": 3, "disagree": 0}, "on_each_pair's_order": {"agree": 3, "disagree": 0}, "mean_difference": -0.168, "mean_absolute_difference_as_percent_of_the_mean_size": 26.2, "mean_absolute_difference_in_changes_between_members_as_percent_of_their_mean_size": 13.3}, "PBEsol against r²SCAN+rVV10": {"on_each_member's_sign": {"agree": 3, "disagree": 0}, "on_each_pair's_order": {"agree": 3, "disagree": 0}, "mean_difference": -0.209, "mean_absolute_difference_as_percent_of_the_mean_size": 32.7, "mean_absolute_difference_in_changes_between_members_as_percent_of_their_mean_size": 21.2}, "LDA against r²SCAN+rVV10": {"on_each_member's_sign": {"agree": 3, "disagree": 0}, "on_each_pair's_order": {"agree": 3, "disagree": 0}, "mean_difference": -0.182, "mean_absolute_difference_as_percent_of_the_mean_size": 28.5, "mean_absolute_difference_in_changes_between_members_as_percent_of_their_mean_size": 23.0}, "one-shot HSE06 against r²SCAN+rVV10": {"on_each_member's_sign": {"agree": 3, "disagree": 0}, "on_each_pair's_order": {"agree": 3, "disagree": 0}, "mean_difference": -0.195, "mean_absolute_difference_as_percent_of_the_mean_size": 30.4, "mean_absolute_difference_in_changes_between_members_as_percent_of_their_mean_size": 26.5}, "HSE06 against r²SCAN+rVV10": {"on_each_member's_sign": {"agree": 3, "disagree": 0}, "on_each_pair's_order": {"agree": 3, "disagree": 0}, "mean_difference": -0.2, "mean_absolute_difference_as_percent_of_the_mean_size": 31.2, "mean_absolute_difference_in_changes_between_members_as_percent_of_their_mean_size": 27.4}}}, {"quantity": "the film's energy over the compound's usual crystal, against free HF at 0 K, in meV per cation", "methods_and_checks": ["Single points, in VASP unless another code is named, on r²SCAN+rVV10 structures that the learned potential PET-MAD searched, at 0 K with static nuclei. One-shot HSE06 is HSE06's energy and levels on r²SCAN+rVV10's orbitals, without self-consistency. It hasn't been checked against measurements. A search with twice the effort, from another seed, found a lower form, by over 0.02 J/m², in 3 of 34 films with an ending or moved ions that keep their phase. The largest gain was 0.09 J/m², or 8% of their mean surface energy. The records give the forms so found, but a film with no such start may have missed as much."], "members": [{"member": "HfO2", "r²SCAN+rVV10": 198.0, "r²SCAN": 148.7, "PBEsol": 135.6, "LDA": 142.8, "one-shot HSE06": 139.0, "HSE06": 137.4}, {"member": "ZrO2", "r²SCAN+rVV10": 169.2, "r²SCAN": 123.0, "PBEsol": 112.4, "LDA": 120.4, "one-shot HSE06": 117.5, "HSE06": 116.2}, {"member": "Hf0.5Zr0.5O2", "r²SCAN+rVV10": 180.5, "r²SCAN": 132.4, "PBEsol": 120.8, "LDA": 128.2, "one-shot HSE06": 124.4, "HSE06": 122.7}], "agreement": {"margin": 3.0, "all methods": {"on_each_member's_sign": {"agree": 3, "disagree": 0}, "on_each_pair's_order": {"agree": 3, "disagree": 0}}, "r²SCAN against r²SCAN+rVV10": {"on_each_member's_sign": {"agree": 3, "disagree": 0}, "on_each_pair's_order": {"agree": 3, "disagree": 0}, "mean_difference": -47.9, "mean_absolute_difference_as_percent_of_the_mean_size": 26.2, "mean_absolute_difference_in_changes_between_members_as_percent_of_their_mean_size": 10.8}, "PBEsol against r²SCAN+rVV10": {"on_each_member's_sign": {"agree": 3, "disagree": 0}, "on_each_pair's_order": {"agree": 3, "disagree": 0}, "mean_difference": -59.6, "mean_absolute_difference_as_percent_of_the_mean_size": 32.7, "mean_absolute_difference_in_changes_between_members_as_percent_of_their_mean_size": 19.4}, "LDA against r²SCAN+rVV10": {"on_each_member's_sign": {"agree": 3, "disagree": 0}, "on_each_pair's_order": {"agree": 3, "disagree": 0}, "mean_difference": -52.1, "mean_absolute_difference_as_percent_of_the_mean_size": 28.5, "mean_absolute_difference_in_changes_between_members_as_percent_of_their_mean_size": 22.2}, "one-shot HSE06 against r²SCAN+rVV10": {"on_each_member's_sign": {"agree": 3, "disagree": 0}, "on_each_pair's_order": {"agree": 3, "disagree": 0}, "mean_difference": -55.6, "mean_absolute_difference_as_percent_of_the_mean_size": 30.5, "mean_absolute_difference_in_changes_between_members_as_percent_of_their_mean_size": 25.3}, "HSE06 against r²SCAN+rVV10": {"on_each_member's_sign": {"agree": 3, "disagree": 0}, "on_each_pair's_order": {"agree": 3, "disagree": 0}, "mean_difference": -57.1, "mean_absolute_difference_as_percent_of_the_mean_size": 31.3, "mean_absolute_difference_in_changes_between_members_as_percent_of_their_mean_size": 26.4}}}, {"quantity": "the film's gap, in eV", "methods_and_checks": ["Single points, in VASP unless another code is named, on r²SCAN+rVV10 structures that the learned potential PET-MAD searched, at 0 K with static nuclei. One-shot HSE06 is HSE06's energy and levels on r²SCAN+rVV10's orbitals, without self-consistency. The crystals' ionisation energies in HSE06, one-shot or self-consistent, against 9 from photoemission on oxides and GaN: 7% off on average (our mark is 10%), and 3 are too large in size; the changes between them are 71% off (mark 50%), and 24 of 27 go the right way. This missed our marks. A search with twice the effort, from another seed, found a lower form, by over 0.02 J/m², in 3 of 34 films with an ending or moved ions that keep their phase. The largest gain was 0.09 J/m², or 8% of their mean surface energy. The records give the forms so found, but a film with no such start may have missed as much. With hydrogen on the faces, the levels depend on which of several nearly tied arrangements is lowest. In 33 of our first 94 watered films with several forms, those within 0.1 eV of each other differed by over 0.5 eV in the vacuum's step, and by up to 1.9 eV, or 30% of an ionisation energy. One-shot gaps are wider than self-consistent ones by 10% in TiO2, 32% in CeO2, and within 5% of them in our other compounds that had both."], "members": [{"member": "HfO2", "r²SCAN+rVV10": 4.66, "one-shot HSE06": 5.92, "HSE06": 5.79}, {"member": "ZrO2", "r²SCAN+rVV10": 4.29, "one-shot HSE06": 5.47, "HSE06": 5.37}, {"member": "Hf0.5Zr0.5O2", "r²SCAN+rVV10": 4.4, "one-shot HSE06": 5.6, "HSE06": 5.5}], "agreement": {"margin": 0.05, "all methods": {"on_each_member's_sign": {"agree": 3, "disagree": 0}, "on_each_pair's_order": {"agree": 3, "disagree": 0}}, "one-shot HSE06 against r²SCAN+rVV10": {"on_each_member's_sign": {"agree": 3, "disagree": 0}, "on_each_pair's_order": {"agree": 3, "disagree": 0}, "mean_difference": 1.21, "mean_absolute_difference_as_percent_of_the_mean_size": 27.3, "mean_absolute_difference_in_changes_between_members_as_percent_of_their_mean_size": 21.6}, "HSE06 against r²SCAN+rVV10": {"on_each_member's_sign": {"agree": 3, "disagree": 0}, "on_each_pair's_order": {"agree": 3, "disagree": 0}, "mean_difference": 1.1, "mean_absolute_difference_as_percent_of_the_mean_size": 24.8, "mean_absolute_difference_in_changes_between_members_as_percent_of_their_mean_size": 13.5}}}, {"quantity": "the crystal's ionisation energy through the film's faces, as their mean, in eV", "methods_and_checks": ["Single points, in VASP unless another code is named, on r²SCAN+rVV10 structures that the learned potential PET-MAD searched, at 0 K with static nuclei. One-shot HSE06 is HSE06's energy and levels on r²SCAN+rVV10's orbitals, without self-consistency. The crystals' ionisation energies in HSE06, one-shot or self-consistent, against 9 from photoemission on oxides and GaN: 7% off on average (our mark is 10%), and 3 are too large in size; the changes between them are 71% off (mark 50%), and 24 of 27 go the right way. This missed our marks. A search with twice the effort, from another seed, found a lower form, by over 0.02 J/m², in 3 of 34 films with an ending or moved ions that keep their phase. The largest gain was 0.09 J/m², or 8% of their mean surface energy. The records give the forms so found, but a film with no such start may have missed as much. With hydrogen on the faces, the levels depend on which of several nearly tied arrangements is lowest. In 33 of our first 94 watered films with several forms, those within 0.1 eV of each other differed by over 0.5 eV in the vacuum's step, and by up to 1.9 eV, or 30% of an ionisation energy. One-shot gaps are wider than self-consistent ones by 10% in TiO2, 32% in CeO2, and within 5% of them in our other compounds that had both."], "members": [{"member": "HfO2", "r²SCAN+rVV10": 8.31, "one-shot HSE06": 9.04, "HSE06": 9.1}, {"member": "ZrO2", "r²SCAN+rVV10": 8.23, "one-shot HSE06": 8.96, "HSE06": 9.02}, {"member": "Hf0.5Zr0.5O2", "r²SCAN+rVV10": 8.28, "one-shot HSE06": 9.02, "HSE06": 9.08}], "agreement": {"margin": 0.05, "all methods": {"on_each_member's_sign": {"agree": 3, "disagree": 0}, "on_each_pair's_order": {"agree": 1, "disagree": 0, "too_close_to_tell": 2}}, "one-shot HSE06 against r²SCAN+rVV10": {"on_each_member's_sign": {"agree": 3, "disagree": 0}, "on_each_pair's_order": {"agree": 1, "disagree": 0, "too_close_to_tell": 2}, "mean_difference": 0.733, "mean_absolute_difference_as_percent_of_the_mean_size": 8.9, "mean_absolute_difference_in_changes_between_members_as_percent_of_their_mean_size": 12.5}, "HSE06 against r²SCAN+rVV10": {"on_each_member's_sign": {"agree": 3, "disagree": 0}, "on_each_pair's_order": {"agree": 1, "disagree": 0, "too_close_to_tell": 2}, "mean_difference": 0.793, "mean_absolute_difference_as_percent_of_the_mean_size": 9.6, "mean_absolute_difference_in_changes_between_members_as_percent_of_their_mean_size": 12.5}}}, {"quantity": "the energy of the change from the bare film, against free HF at 0 K, in eV for each (HF taken up)", "methods_and_checks": ["Single points, in VASP unless another code is named, on r²SCAN+rVV10 structures that the learned potential PET-MAD searched, at 0 K with static nuclei. One-shot HSE06 is HSE06's energy and levels on r²SCAN+rVV10's orbitals, without self-consistency. It hasn't been checked against measurements. A search with twice the effort, from another seed, found a lower form, by over 0.02 J/m², in 3 of 34 films with an ending or moved ions that keep their phase. The largest gain was 0.09 J/m², or 8% of their mean surface energy. The records give the forms so found, but a film with no such start may have missed as much."], "members": [{"member": "HfO2", "r²SCAN+rVV10": -2.55, "r²SCAN": -2.444, "PBEsol": -2.268, "LDA": -2.598, "one-shot HSE06": -2.266, "HSE06": -2.268}, {"member": "ZrO2", "r²SCAN+rVV10": -2.357, "r²SCAN": -2.254, "PBEsol": -2.086, "LDA": -2.42, "one-shot HSE06": -2.106, "HSE06": -2.11}, {"member": "Hf0.5Zr0.5O2", "r²SCAN+rVV10": -2.452, "r²SCAN": -2.349, "PBEsol": -2.181, "LDA": -2.515, "one-shot HSE06": -2.195, "HSE06": -2.2}], "agreement": {"margin": 0.03, "all methods": {"on_each_member's_sign": {"agree": 3, "disagree": 0}, "on_each_pair's_order": {"agree": 3, "disagree": 0}}, "r²SCAN against r²SCAN+rVV10": {"on_each_member's_sign": {"agree": 3, "disagree": 0}, "on_each_pair's_order": {"agree": 3, "disagree": 0}, "mean_difference": 0.104, "mean_absolute_difference_as_percent_of_the_mean_size": 4.2, "mean_absolute_difference_in_changes_between_members_as_percent_of_their_mean_size": 1.6}, "PBEsol against r²SCAN+rVV10": {"on_each_member's_sign": {"agree": 3, "disagree": 0}, "on_each_pair's_order": {"agree": 3, "disagree": 0}, "mean_difference": 0.275, "mean_absolute_difference_as_percent_of_the_mean_size": 11.2, "mean_absolute_difference_in_changes_between_members_as_percent_of_their_mean_size": 5.7}, "LDA against r²SCAN+rVV10": {"on_each_member's_sign": {"agree": 3, "disagree": 0}, "on_each_pair's_order": {"agree": 3, "disagree": 0}, "mean_difference": -0.058, "mean_absolute_difference_as_percent_of_the_mean_size": 2.4, "mean_absolute_difference_in_changes_between_members_as_percent_of_their_mean_size": 7.8}, "one-shot HSE06 against r²SCAN+rVV10": {"on_each_member's_sign": {"agree": 3, "disagree": 0}, "on_each_pair's_order": {"agree": 3, "disagree": 0}, "mean_difference": 0.264, "mean_absolute_difference_as_percent_of_the_mean_size": 10.8, "mean_absolute_difference_in_changes_between_members_as_percent_of_their_mean_size": 17.1}, "HSE06 against r²SCAN+rVV10": {"on_each_member's_sign": {"agree": 3, "disagree": 0}, "on_each_pair's_order": {"agree": 3, "disagree": 0}, "mean_difference": 0.26, "mean_absolute_difference_as_percent_of_the_mean_size": 10.6, "mean_absolute_difference_in_changes_between_members_as_percent_of_their_mean_size": 18.1}}}, {"quantity": "the mean surface stress, in N/m", "methods_and_checks": ["Single points, in VASP unless another code is named, on r²SCAN+rVV10 structures that the learned potential PET-MAD searched, at 0 K with static nuclei. One-shot HSE06 is HSE06's energy and levels on r²SCAN+rVV10's orbitals, without self-consistency. It hasn't been checked against measurements. A search with twice the effort, from another seed, found a lower form, by over 0.02 J/m², in 3 of 34 films with an ending or moved ions that keep their phase. The largest gain was 0.09 J/m², or 8% of their mean surface energy. The records give the forms so found, but a film with no such start may have missed as much."], "members": [{"member": "HfO2", "r²SCAN+rVV10": 0.22}, {"member": "ZrO2", "r²SCAN+rVV10": 0.18}, {"member": "Hf0.5Zr0.5O2", "r²SCAN+rVV10": 0.08}]}]}